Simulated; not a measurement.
{"formula": "YSc2ZnN", "space_group": "P4/mmm", "property": "relaxed structure and formation energy", "method": {"name": "r²SCAN", "program": "dft", "known_error": "On compounds other than oxides and halides in our tests, it missed measured formation enthalpies by 0.06 eV per atom and volumes by 1.6% on average. Its competing phases and elements may have used any of our builds. Put on one zero, their energies agreed within 0.13 meV per atom in nine of ten, but about one magnetic run in fifty ended in another state."}, "notes": ["A learned potential took the relaxation's first steps, and DFT finished it. No distortion of lower symmetry was looked for, except any that an order of spins or orbitals brings, so the crystal may be unstable against one.", "The hull is built from a list of measured and predicted phases of these elements, in the same method. Most of those were relaxed by a learned potential and then loosely by DFT, which in a few left the potential's cell as it was.", "In our tests the cohesive energies of 22 transition metals missed by 0.4 eV per atom on average, and a compound carries its elements' errors in proportion.", "The states at the Fermi level are averaged over about 0.1 eV.", "Our list of phases has no other structure of this formula, so none was compared."], "structure": {"cell": {"a": 4.421, "c": 4.728}, "sites": [["Y", "1a", 0, 0, 0], ["Sc", "2e", 0, 0.5, 0.5], ["Zn", "1c", 0.5, 0.5, 0], ["N", "1b", 0, 0, 0.5]], "relaxed_in": "r²SCAN", "before_relaxation": {"source": "a calculated one from the Alexandria database", "space_group": "P4/mmm", "cell": {"a": 4.436, "c": 4.763}, "sites": [["Y", "1a", 0, 0, 0], ["Sc", "2e", 0, 0.5, 0.5], ["Zn", "1c", 0.5, 0.5, 0], ["N", "1b", 0, 0, 0.5]]}}, "values": {"formation_energy_eV_per_atom": -1.015, "energy_above_hull_meV_per_atom": 57, "cohesive_energy_eV_per_atom": 4.7, "band_gap_eV": 0.0, "states_at_fermi_level_per_eV_per_atom": 0.56, "unenhanced_sommerfeld_coefficient_mJ_per_K2_per_mol_of_atoms": 1.31, "density_g_per_cm3": 4.64, "volume_Å3_per_atom": 18.48, "magnetic_order": "none", "dimensions_of_bonding": 3, "is_polar": false, "nearest_neighbours_Å": {"Sc–N": 2.21, "Y–N": 2.36, "Y–Zn": 3.13}, "neighbours": {"Y": "2 N at 2.36 Å (180° apart), 4 Zn at 3.13 Å and 8 Sc at 3.24 Å", "Sc": "2 N at 2.21 Å (180° apart), 4 Sc at 3.13 Å, 4 Y at 3.24 Å and 4 Zn at 3.24 Å", "Zn": "4 Y at 3.13 Å and 8 Sc at 3.24 Å [cuboctahedron]", "N": "4 Sc at 2.21 Å and 2 Y at 2.36 Å [NSc₄Y₂ octahedron]"}, "lowest_mixture_of_other_formulas": [{"formula": "Sc3ZnN", "space_group": "R-3c", "share_of_atoms": 0.5, "formation_energy_eV_per_atom": -1.109, "structure_is_from": "OQMD"}, {"formula": "Y2Zn", "space_group": "Pnma", "share_of_atoms": 0.3, "formation_energy_eV_per_atom": -0.273, "structure_is_from": "OQMD"}, {"formula": "ScN", "space_group": "Fm-3m", "share_of_atoms": 0.2, "formation_energy_eV_per_atom": -2.18, "structure_is_from": "the Materials Project"}], "energy_above_that_mixture_meV_per_atom": 57}, "notes_on_the_results": {"notes": ["The formation energy is relative to hcp Y (ferromagnetic in r²SCAN, unlike the real metal; the moments lower that metal by about 40 meV per Y atom), hcp Sc (ferromagnetic in r²SCAN, unlike the real metal; the moments lower that metal by about 40 meV per Sc atom), hcp Zn and N₂ molecules.", "No lower state came from starting with parallel or opposed spins."]}, "run_times": {"relaxation_and_ground_state": ["The learned potential PET-MAD, first guess at the structure, which DFT may not use (5 atoms): 13 s on 4 vCPUs (Intel Xeon).", "r²SCAN single point, 13 runs: from 4 s (5 atoms, 400 k-points, light settings) to 25 s (10 atoms, 200 k-points, spin-polarised, light settings) on 4 vCPUs, summing to 2.9 min.", "r²SCAN relaxation (5 atoms, 392 k-points, 5 steps): 15 s on 4 vCPUs (Intel Xeon).", "r²SCAN single point with band energies (5 atoms, 490 k-points, bands at 228 k-points): 12 s on 4 vCPUs (Intel Xeon).", "Together these used 14 vCPU-minutes."]}}